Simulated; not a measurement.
{"formula": "Ba2Pd6AuB", "space_group": "R-3m", "property": "Bader charges", "method": {"name": "r²SCAN, with Bader's analysis of the density", "program": "our DFT code", "known_error": "In our tests on over 100 crystals, our DFT code's and VASP's mean charges of an element differed by 0.01 e in the median, and by about 0.3 e at most, in perchlorates, where our DFT code's match a calculation with all the electrons."}, "notes": ["A Bader charge is not an oxidation state: in a salt it's usually smaller, and in an alloy it also counts how the atoms share the space.", "Our own script averages the atoms' charges, and gives any maximum of the density on a bond between two like atoms of a non-metal or metalloid to those atoms.", "Electrons between the atoms, as in an electride, count as an atom's unless the density has a maximum there.", "The values leave out spin–orbit coupling."], "structure": {"cell": {"a": 5.899, "c": 19.96}, "sites": [["Ba", "6c", 0, 0, 0.281], ["Pd", "18h", 0.1581, 0.8419, 0.1123], ["Au", "3a", 0, 0, 0], ["B", "3b", 0, 0, 0.5]], "relaxed_in": "r²SCAN", "starting_structure": "a calculated one from the Alexandria database"}, "values": {"mean_charges_e": {"Ba": 1.29, "Pd": -0.36, "Au": -0.68, "B": 0.23}, "mean_basin_volumes_Å3": {"Ba": 24.9, "Pd": 20.0, "Au": 24.2, "B": 6.4}}, "ground_state": {"method": "r²SCAN", "program": "our DFT code", "energy_above_hull_meV_per_atom": 12, "magnetic_order": "none"}, "run_times": {"this_property": ["Our DFT code, r²SCAN single point with Bader charges (10 atoms, 675 k-points): 45 s on 4 vCPUs (AMD EPYC)."]}}